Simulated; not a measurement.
{"formula": "Y2MgVO6", "space_group": "P2_1/c", "property": "magnetic ground state among collinear orders", "method": {"name": "r²SCAN+U (U = 1 eV on V)", "program": "dft", "known_error": "On oxides and halides with a U in our tests, it told rightly whether a magnet has a net moment or is an antiferromagnet in 158 of 184, missed measured ordered moments by 0.3 μB on average, and gave an order to 10 of 11 that really have none. Its competing phases and elements may have used one too. Put on one zero, their energies agreed within 0.13 meV per atom in nine of ten, but about one magnetic run in fifty ended in another state."}, "notes": ["The moments are spins alone, and a site's is that within a sphere whose radius is about 0.4 of its atom's shortest bond.", "A U can give moments to a compound with one d electron that really has none, as it does the metal SrVO₃, and VO₂, whose ions really pair."], "caution": "Some of these results are doubtful; see the notes after them.", "values": {"magnetic_order": "antiferromagnetic", "kind_of_order_is_decided_in_this_method": true, "net_moment_μB_per_formula_unit": 0.0, "site_moments_μB": {"V": [0.77, -0.77]}, "list_of_orders": [{"order": "the ground state's order (spins opposed in none of the V–V pairs at 5.28 Å, half at 5.36 Å, all at 5.61 Å and none at 7.48 Å)", "energy_meV_per_magnetic_atom": -0.6}, {"order": "spins opposed in none of the V–V pairs at 5.28 Å, half at 5.36 Å, all at 5.61 Å and all at 7.48 Å", "energy_meV_per_magnetic_atom": -0.6}, {"order": "spins opposed in all of the V–V pairs at 5.28 Å, half at 5.36 Å, all at 5.61 Å and none at 7.48 Å", "energy_meV_per_magnetic_atom": -0.4}, {"order": "spins opposed in all of the V–V pairs at 5.28 Å, half at 5.36 Å, all at 5.61 Å and all at 7.48 Å", "energy_meV_per_magnetic_atom": -0.4}, {"order": "parallel spins", "energy_meV_per_magnetic_atom": 0}]}, "structure": {"cell": {"a": 5.282, "b": 5.609, "c": 9.129, "beta": 124.96}, "sites": [["Y", "4e", 0.2265, 0.0688, 0.7482], ["Mg", "2a", 0, 0, 0], ["V", "2d", 0.5, 0, 0.5], ["O", "4e", 0.1455, 0.1906, 0.4463], ["O", "4e", 0.2529, 0.7036, 0.4398], ["O", "4e", 0.3708, 0.0366, 0.2623]], "relaxed_in": "r²SCAN+U (U = 1 eV on V)", "starting_structure": "a calculated one from the Alexandria database"}, "ground_state": {"method": "r²SCAN+U", "program": "dft", "energy_above_hull_meV_per_atom": 5}, "notes_on_the_results": {"notes": ["By their coarse meshes of k-points, the list's energies can be several meV off.", "Spins are parallel out to 5.28 Å, and opposed in half of the V–V pairs at 5.36 Å and in half at 5.38 Å. The spins form (010) layers 2.8 Å apart, two up and two down.", "This is the lowest state found from 11 collinear starts. The list's distances and energies, per V, are from rougher runs with fewer k-points, on the structure relaxed from parallel spins. With the full k-points, and relaxed only where that promised a gain, this state lies 0.6 meV per V below parallel spins. Relaxing this order promised next to no gain, so its structure is the one to which the parallel start relaxed. The list leaves out further states, from +0.5 up.", "The electrons with a U may settle in several states, and this is the lowest that a search found in this cell."]}}